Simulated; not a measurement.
{"formula": "CuAl2O4", "space_group": "Cm", "property": "Bader charges", "method": {"name": "r²SCAN+U (U = 3 eV on Cu), with Bader's analysis of the density", "program": "our DFT code", "known_error": "In our tests on over 100 crystals, our DFT code's and VASP's mean charges of an element differed by 0.01 e in the median, and by about 0.3 e at most, in perchlorates, where our DFT code's match a calculation with all the electrons."}, "notes": ["Sites are numbered by element in the order of the structure's list, and are given only where an element's atoms differ by 0.05 e or more.", "A Bader charge is not an oxidation state: in a salt it's usually smaller, and in an alloy it also counts how the atoms share the space.", "Our own script averages the atoms' charges, and gives any maximum of the density on a bond between two like atoms of a non-metal or metalloid to those atoms.", "The remaining notes are on the crystal's structure and ground state.", "In our tests on ten oxides and oxychlorides of divalent Cu, the gap in r²SCAN with a U missed measured ones by 0.4 eV on average, and was from 1.0 too narrow to 0.4 too wide.", "r²SCAN+U can choose the wrong magnetic order, or give one to a crystal that really has none.", "With a U, an order of the d orbitals can distort a crystal far more than it really does."], "structure": {"cell": {"a": 9.78, "b": 5.745, "c": 14.055, "beta": 90.67}, "sites": [["Cu", "2a", 0, 0, 0], ["Cu", "2a", 0.0045, 0, 0.6194], ["Cu", "2a", 0.0113, 0, 0.3774], ["Cu", "2a", 0.3317, 0, 0.0408], ["Cu", "2a", 0.6608, 0, 0.7051], ["Cu", "2a", 0.6769, 0, 0.3363], ["Al", "2a", 0.1616, 0, 0.8288], ["Al", "2a", 0.3365, 0, 0.666], ["Al", "2a", 0.338, 0, 0.2864], ["Al", "2a", 0.5163, 0, 0.5012], ["Al", "2a", 0.66, 0, 0.9554], ["Al", "2a", 0.8398, 0, 0.1654], ["Al", "4b", 0.0847, 0.2468, 0.1664], ["Al", "4b", 0.2645, 0.2522, 0.5001], ["Al", "4b", 0.4077, 0.2505, 0.8317], ["O", "2a", 0.006, 0, 0.2373], ["O", "2a", 0.1653, 0, 0.1011], ["O", "2a", 0.1958, 0, 0.5724], ["O", "2a", 0.3277, 0, 0.9001], ["O", "2a", 0.3453, 0, 0.4178], ["O", "2a", 0.4789, 0, 0.7584], ["O", "2a", 0.5041, 0, 0.2347], ["O", "2a", 0.668, 0, 0.0884], ["O", "2a", 0.6861, 0, 0.5719], ["O", "2a", 0.8229, 0, 0.9012], ["O", "2a", 0.8454, 0, 0.4375], ["O", "2a", 0.9914, 0, 0.766], ["O", "4b", 0.0751, 0.2419, 0.9091], ["O", "4b", 0.104, 0.2769, 0.4277], ["O", "4b", 0.2515, 0.2642, 0.2433], ["O", "4b", 0.2528, 0.2156, 0.7491], ["O", "4b", 0.422, 0.2107, 0.5805], ["O", "4b", 0.4262, 0.2773, 0.0906]], "relaxed_in": "r²SCAN+U (U = 3 eV on Cu)", "starting_structure": "a calculated one from the Alexandria database"}, "values": {"mean_charges_e": {"Cu": 1.23, "Al": 2.58, "O": -1.6}, "charges_of_unlike_sites_e": {"Cu1": 1.22, "Cu2": 1.27, "Cu3": 1.21, "Cu4": 1.2, "Cu5": 1.25, "Cu6": 1.22, "O1": -1.63, "O2": -1.47, "O3": -1.6, "O4": -1.63, "O5": -1.72, "O6": -1.61, "O7": -1.68, "O8": -1.73, "O9": -1.58, "O10": -1.68, "O11": -1.48, "O12": -1.63, "O13": -1.63, "O14": -1.48, "O15": -1.63, "O16": -1.61, "O17": -1.6, "O18": -1.48}, "mean_basin_volumes_Å3": {"Cu": 9.7, "Al": 3.3, "O": 12.4}}, "ground_state": {"method": "r²SCAN+U", "program": "our DFT code", "energy_above_hull_meV_per_atom": 60, "magnetic_order": "antiferromagnetic"}, "notes_on_the_results": {"notes": ["The remaining notes are on the crystal's structure and ground state.", "The crystal's relaxation began in space group P3m1 with 42 atoms in the primitive cell, and didn't keep that symmetry.", "Another structure of this formula, one from the Materials Project in space group I4_1/amd, lies 18 meV per atom below the crystal."]}, "run_times": {"this_property": ["Our DFT code, r²SCAN+U single point with Bader charges (84 atoms, 72 k-points, spin-polarised): 9.4 min on 32 vCPUs (AMD EPYC)."]}}